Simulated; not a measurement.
{"formula": "SrMg9Au2", "space_group": "I4_1/amd", "property": "relaxed structure and formation energy", "method": {"name": "r²SCAN", "program": "our DFT code", "known_error": "On alloys and other crystals with few anions or none in our tests, it missed measured formation enthalpies by 0.05 eV per atom and volumes by 1.5% on average. Its competing phases and elements may have used any of our builds. Put on one zero, their energies agreed within 0.13 meV per atom in nine of ten, but about one magnetic run in fifty ended in another state."}, "notes": ["A learned potential took the relaxation's first steps, and DFT finished it. No distortion of lower symmetry was looked for, except any that an order of spins or orbitals brings, so the crystal may be unstable against one.", "The values with spin–orbit coupling rest on a further run, with no atom moved. All the others leave it out. In our tests on six compounds, our DFT code and VASP differed by 0.01 eV per atom on average in the coupling's effect on the formation energy.", "The hull is built from a list of measured and predicted phases of these elements, in the same method. Most of those were relaxed by a learned potential and then loosely by DFT, which in a few left the potential's cell as it was.", "In our tests the cohesive energies of 22 transition metals missed by 0.4 eV per atom on average, and a compound carries its elements' errors in proportion.", "The states at the Fermi level are averaged over about 0.1 eV.", "A label such as Mg1 counts that element's sites, in the structure's order.", "The formation energy is relative to fcc Sr (ferromagnetic in r²SCAN, unlike the real metal; the moments lower that metal by about 8 meV per Sr atom), hcp Mg and fcc Au.", "Our list of phases has no other structure of this formula, so none was compared."], "structure": {"origin_choice": 2, "cell": {"a": 11.926, "c": 7.675}, "sites": [["Sr", "4a", 0, 0.75, 0.125], ["Mg", "4b", 0, 0.25, 0.375], ["Mg", "32i", 0.1233, 0.0503, 0.1923], ["Au", "8d", 0, 0, 0.5]], "relaxed_in": "r²SCAN", "before_relaxation": {"source": "a calculated one from the Alexandria database", "space_group": "I4_1/amd", "origin_choice": 2, "cell": {"a": 11.997, "c": 7.704}, "sites": [["Sr", "4a", 0, 0.75, 0.125], ["Mg", "4b", 0, 0.25, 0.375], ["Mg", "32i", 0.123, 0.0495, 0.1897], ["Au", "8d", 0, 0, 0.5]]}}, "values": {"formation_energy_eV_per_atom": -0.306, "energy_above_hull_meV_per_atom": 16, "cohesive_energy_eV_per_atom": 2.31, "band_gap_eV": 0.0, "states_at_fermi_level_per_eV_per_atom": 0.46, "unenhanced_sommerfeld_coefficient_mJ_per_K2_per_mol_of_atoms": 1.08, "density_g_per_cm3": 4.26, "volume_Å3_per_atom": 22.74, "magnetic_order": "none", "formation_energy_with_spin_orbit_eV_per_atom": -0.316, "band_gap_with_spin_orbit_eV": 0.0, "states_at_fermi_level_with_spin_orbit_per_eV_per_atom": 0.46, "dimensions_of_bonding": 3, "is_polar": false, "nearest_neighbours_Å": {"Mg–Au": 2.85, "Mg–Mg": 2.94, "Sr–Mg": 3.71}, "neighbours": {"Sr": "18 Mg (8 at 3.71, 2 at 3.84 and 8 at 3.91 Å) and 4 Au at 4.14 Å", "Mg1": "8 Mg at 3.13 Å, 4 Au at 3.13 Å and 2 Sr at 3.84 Å", "Mg2": "2 Au at 2.85 Å, 8 Mg at 2.94 to 3.19 Å and 2 Sr at 3.71 and 3.91 Å", "Au": "10 Mg (8 at 2.85 and 2 at 3.13 Å) and 2 Sr at 4.14 Å"}, "lowest_mixture_of_other_formulas": [{"formula": "Sr2Mg17", "space_group": "P6_3/mmc", "share_of_atoms": 0.377, "formation_energy_eV_per_atom": -0.053, "structure_is_from": "the Materials Project"}, {"formula": "Mg3Au", "space_group": "P6_3cm", "share_of_atoms": 0.318, "formation_energy_eV_per_atom": -0.434, "structure_is_from": "the Materials Project"}, {"formula": "SrMg4Au2", "space_group": "P4_2/mnm", "share_of_atoms": 0.306, "formation_energy_eV_per_atom": -0.538, "structure_is_from": "Alexandria"}], "energy_above_that_mixture_meV_per_atom": 16}, "notes_on_the_results": {"notes": ["The relaxed crystal is itself among the listed phases, one from Alexandria.", "No moments survive from a start with parallel spins."]}, "run_times": {"relaxation_and_ground_state": ["The learned potential PET-MAD, first guess at the structure, which DFT may not use (24 atoms): 10 s on 4 vCPUs (Intel Xeon).", "Our DFT code, r²SCAN single point, 2 runs (24 atoms): 25 s (81 k-points, light settings) and 39 s (3×3×3 k-mesh, spin-polarised) on 4 vCPUs (Intel Xeon).", "Our DFT code, r²SCAN single point, 2 runs (24 atoms): 17 s (180 k-points) and 17 s (81 k-points, spin-polarised, light settings) on 16 vCPUs.", "Our DFT code, r²SCAN relaxation (24 atoms, 96 k-points, 4 steps): 13 s on 16 vCPUs (AMD EPYC).", "Our DFT code, r²SCAN single point with band energies (24 atoms, 96 k-points, bands at 51 k-points): 15 s on 16 vCPUs (AMD EPYC).", "Our DFT code, r²SCAN single point with density of states (24 atoms, 45 k-points, 360-point k-mesh for the density of states): 14 s on 16 vCPUs (AMD EPYC).", "Our DFT code, r²SCAN+SOC single point with density of states (24 atoms, 45 k-points, 360-point k-mesh for the density of states): 89 s on 16 vCPUs (Intel Xeon).", "Together these used 49 vCPU-minutes."]}}